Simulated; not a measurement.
{"formula": "CrS2", "space_group": "Fd-3m", "property": "magnetic moments under pressure", "method": {"name": "r²SCAN, from cells of slightly less and more volume with the shape and atoms relaxed, at 0 K", "program": "dft", "known_error": "In our tests of r²SCAN on three strongly magnetic metals, the net moment's fall with pressure was within 12% of the measured one in two of them, but three times too small in YFe₂, and in 29 crystals whose d ln m/d ln V was 1 or more, another meta-GGA found no magnetic order in half, and typically differed by a factor of two in the rest."}, "notes": ["r²SCAN can give V, Cr or Mn moments that are too large, or that the real metal lacks, and may then make it far too soft. In one test, on ten metals in which a third or more of the atoms were of those elements and had at least 1 μB, three bulk moduli were 24 to 43% below the measured ones, and the rest within 18%.", "The remaining notes are on the crystal's structure and ground state.", "Without a U, r²SCAN can turn an insulating sulfide or selenide with moments into a metal, as r²SCAN did GaV₄S₈ in our tests, though most such metals had no gap in HSE06 either.", "r²SCAN can give a metal moments that are too large, or that the real one lacks, and can choose the wrong order."], "caution": "The crystal's structure or ground state is in some doubt; see the notes after the results.", "structure": {"origin_choice": 2, "cell": {"a": 9.56}, "sites": [["Cr", "16c", 0, 0, 0], ["S", "32e", 0.2466, 0.2466, 0.2466]], "relaxed_in": "r²SCAN", "starting_structure": "a calculated one from the Materials Project"}, "values": {"log_moment_slope_with_log_volume": 0.71, "hydrostatic_bulk_modulus_GPa": 49.3}, "ground_state": {"method": "r²SCAN", "program": "dft", "energy_above_hull_meV_per_atom": 155, "magnetic_order": "ferromagnetic"}, "notes_on_the_results": {"notes": ["With 2% less and more volume (steps of 0.02 in ln V), and the shape and atoms relaxed, in the same magnetic order, the pressure changes by +1.05 and −0.92 GPa, which is a bulk modulus of 49.3 GPa.", "The integral of the spin density's size, which is 1.12 μB per atom, changes by −1.41% when squeezed and by +1.43% when stretched, so d ln m/d ln V is 0.71. The net moment changes by +0.006 and −0.007 μB per formula unit.", "The remaining notes are on the crystal's structure and ground state.", "The crystal's relaxation began in space group R-3m with 12 atoms in the primitive cell, and ended within 0.03 Å of the higher symmetry of space group Fd-3m.", "The search of magnetic orders also led to another form, with space group F-43m and 18.20 Å³ per atom, which is 8 meV per atom lower.", "Another structure of this formula, one from the Materials Project in space group P-3m1, lies 24 meV per atom below the crystal."]}, "run_times": {"this_property": ["r²SCAN relaxation in a fixed cell, 3 runs (12 atoms, 432 k-points, spin-polarised): from 8 s (3 steps) to 14 s (1 step) on 16 vCPUs, summing to 35 s."]}}